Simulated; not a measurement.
{"formula": "Sc2GeS4", "space_group": "Pnma", "property": "dielectric response", "method": {"name": "r²SCAN perturbation theory, at 0 K", "program": "dft", "known_error": "In our tests against measurements, in r²SCAN, electronic permittivities over 5, in transition metals' compounds, were typically 16% too high (12 crystals), and static ones over 40 were from 6 to 130% too high, the largest worst (8, mostly measured at room temperature)."}, "notes": ["In our tests on crystals that have gaps under 1.5 eV and no Pb or Bi, the electronic permittivity was up to 40% off.", "The indices and the reflectance, at normal incidence, hold well below the gap and above the vibrations, and the polarisability is by Clausius and Mossotti's relation. A single permittivity is a mean over directions, and the single index and the reflectance follow from the mean electronic permittivity. The principal indices are listed lowest first, and the birefringence is their spread.", "Tensors have x along a and y in the plane of a and b, and a Born tensor is that of the atom at its site's listed position, with a row for each direction of the field. An element's sites are numbered in the structure's order.", "The listed frequencies are harmonic, at Γ and transverse, with each degenerate set given once. Stability away from Γ wasn't calculated.", "The remaining notes are on the crystal's structure and ground state.", "The gap in r²SCAN is typically 20 to 30% too narrow, by our tests."], "caution": "Some of these results are doubtful; see the notes after them.", "values": {"static_permittivity": 46.6, "electronic_permittivity": 8.15, "ionic_permittivity": 38.4, "refractive_index": 2.86, "principal_refractive_indices": [2.78, 2.832, 2.952], "birefringence": 0.172, "reflectance_below_the_gap": 0.232, "electronic_polarisability_Å3_per_formula_unit": 25.0, "static_permittivity_tensor": [[21.4, 0, 0], [0, 97.4, 0], [0, 0, 20.9]], "electronic_permittivity_tensor": [[7.73, 0, 0], [0, 8.71, 0], [0, 0, 8.02]], "born_charges_e": [{"site": "Sc1", "mean": 4.02, "tensor": [[4.11, 0, 0.05], [0, 4.3, 0], [0.12, 0, 3.65]]}, {"site": "Sc2", "mean": 3.71, "tensor": [[3.11, 0, 0.87], [0, 4.2, 0], [0.64, 0, 3.83]]}, {"site": "Ge", "mean": 3.28, "tensor": [[3.18, 0, 0.4], [0, 3.55, 0], [0.05, 0, 3.12]]}, {"site": "S1", "mean": -3.0, "tensor": [[-2.38, 0, 0.26], [0, -3.79, 0], [0.69, 0, -2.84]]}, {"site": "S2", "mean": -3.02, "tensor": [[-3.57, 0, 0.82], [0, -3.48, 0], [0.54, 0, -2.01]]}, {"site": "S3", "mean": -2.6, "tensor": [[-2.37, 0, 0.06], [0, -2.96, 0], [0.26, 0, -2.48]]}, {"site": "S4", "mean": -2.39, "tensor": [[-2.08, 0, -0.22], [0, -1.82, 0], [0.02, 0, -3.28]]}], "infrared_active_frequencies_cm-1": [29, 45, 70, 85, 86, 91, 104, 111, 114, 144, 156, 170, 178, 183, 209, 213, 221, 233, 257, 261, 268, 269, 277, 277, 287, 314, 332, 334, 350, 357, 367, 370], "permittivity_that_each_adds": [24.2, 0.33, 0.46, 0.22, 0.09, 0.0, 1.32, 1.52, 0.09, 0.0, 3.28, 0.19, 0.41, 0.0, 0.34, 0.0, 0.04, 0.12, 1.07, 1.17, 0.97, 0.09, 0.97, 0.38, 0.72, 0.29, 0.0, 0.06, 0.0, 0.02, 0.01, 0.01], "other_optical_frequencies_cm-1": [17, 21, 29, 56, 67, 69, 79, 79, 86, 88, 96, 111, 114, 129, 129, 130, 142, 150, 170, 185, 191, 194, 194, 202, 214, 214, 221, 222, 222, 246, 250, 256, 256, 258, 263, 263, 267, 267, 268, 270, 281, 284, 310, 321, 329, 340, 362, 363, 376], "highest_polar_longitudinal_frequency_cm-1": 387}, "structure": {"cell": {"a": 11.869, "b": 3.719, "c": 13.451}, "sites": [["Sc", "4c", 0.0797, 0.25, 0.1195], ["Sc", "4c", 0.0823, 0.25, 0.5863], ["Ge", "4c", 0.3055, 0.25, 0.329], ["S", "4c", 0.0827, 0.25, 0.9255], ["S", "4c", 0.2884, 0.25, 0.6644], ["S", "4c", 0.3784, 0.25, 0.9667], ["S", "4c", 0.4631, 0.25, 0.2204]], "relaxed_in": "r²SCAN", "starting_structure": "a calculated one from the Alexandria database"}, "ground_state": {"method": "r²SCAN", "program": "dft", "energy_above_hull_meV_per_atom": 78, "magnetic_order": "none"}, "notes_on_the_results": {"notes": ["The least direct gap is only 1.45 eV in r²SCAN, whose gaps are usually too narrow, so the electronic permittivity and the figures that grow with it may be too large. In our tests r²SCAN's ε∞ was 7% above measurement in GaAs, but 29% in Cu₂O, whose band edge has d states.", "Of the 38.4 that the ions add to the mean permittivity, 24.2 comes from the vibration at 29 cm⁻¹ (kinetic energy 71% Ge, 14% S and 14% Sc) and 3.28 from that at 156 cm⁻¹ (79% S and 21% Sc). The polar vibrations' mean frequency, weighted by what each adds and taken over inverse squares, is 36 cm⁻¹.", "The lowest optical vibration's kinetic energy is 89% Ge, and the highest one's 68% S and 27% Sc.", "The lowest frequency is too near zero to tell whether the crystal would distort, since for such a vibration a real one under 20 cm⁻¹ can't be told from an imaginary one.", "The structure's symmetry forbids piezoelectricity."]}, "run_times": {"this_property": ["r²SCAN DFPT Γ-point phonons, permittivity and Born charges with their ground state (28 atoms, 40 k-points, further k-points of its own for the field's response): 10 s on one H100 GPU.", "r²SCAN DFPT Γ-point phonons with their ground state (28 atoms, 162 k-points): 6.8 min on 16 vCPUs (Intel Xeon 6975P-C).", "Together these used 1.8 vCPU-hours and 10 s of an H100."]}}